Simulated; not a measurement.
{"formula": "Ca2SnO2Se2", "space_group": "C2/m", "property": "electronic permittivity and Born charges", "method": {"name": "HSE06 perturbation theory, with the ions held, on the structure from r²SCAN", "program": "dft", "known_error": "In our tests of HSE06 on 19 crystals without moments, the electronic permittivity was typically 2% from the measured one, and at worst 35% too low."}, "notes": ["The indices and the reflectance, at normal incidence, hold well below the gap and above the vibrations, and the polarisability is by Clausius and Mossotti's relation. A single permittivity is a mean over directions, and the single index and the reflectance follow from the mean electronic permittivity. The principal indices are listed lowest first, and the birefringence is their spread.", "Tensors have x along a and y in the plane of a and b, and a Born tensor is that of the atom at its site's listed position, with a row for each direction of the field.", "The structure's stability wasn't tested in HSE06.", "The values leave out spin–orbit coupling.", "The remaining notes are on the crystal's structure and ground state.", "The gap in r²SCAN is typically 20 to 30% too narrow, by our tests."], "values": {"electronic_permittivity": 5.34, "refractive_index": 2.31, "principal_refractive_indices": [2.112, 2.345, 2.465], "birefringence": 0.354, "reflectance_below_the_gap": 0.157, "electronic_polarisability_Å3_per_formula_unit": 19.4, "electronic_permittivity_tensor": [[4.66, 0, -0.41], [0, 6.08, 0], [-0.41, 0, 5.3]], "born_charges_e": [{"site": "Ca", "mean": 2.73, "tensor": [[2.87, 0, -0.12], [0, 2.67, 0], [-0.16, 0, 2.64]]}, {"site": "Sn", "mean": 4.23, "tensor": [[2.72, 0, -0.47], [0, 5.7, 0], [-0.17, 0, 4.27]]}, {"site": "O", "mean": -2.56, "tensor": [[-2.74, 0, -0.05], [0, -2.61, 0], [-0.09, 0, -2.31]]}, {"site": "Se", "mean": -2.29, "tensor": [[-1.48, 0, 0.41], [0, -2.91, 0], [0.34, 0, -2.46]]}]}, "structure": {"cell": {"a": 11.909, "b": 3.818, "c": 7.106, "beta": 121.85}, "sites": [["Ca", "4i", 0.1965, 0, 0.7574], ["Sn", "2a", 0, 0, 0], ["O", "4i", 0.1886, 0, 0.0773], ["Se", "4i", 0.4398, 0, 0.6857]], "relaxed_in": "r²SCAN", "starting_structure": "a calculated one from the Alexandria database"}, "ground_state": {"method": "r²SCAN", "program": "dft", "energy_above_hull_meV_per_atom": 58, "magnetic_order": "none"}, "run_times": {"this_property": ["HSE06 single point (7 atoms, 36 k-points): 10 s on 16 vCPUs (Intel Xeon).", "HSE06 DFPT permittivity and Born charges with their ground state (7 atoms, 36 k-points, further k-points of its own for the field's response): 74 s on 16 vCPUs (AMD EPYC).", "Together these used 22 vCPU-minutes."]}}